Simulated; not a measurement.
{"series": "Exchange of hydroxide, oxide or water for HF, to give M(V) with 2 × fluoride, at a net charge of 0", "what_changes": "the element M", "about": "These values are gathered from the members' own records, and the series may have further members that aren't given here. A pair of members is compared in the methods that have both. The methods disagree on it if two put it in opposite orders, each by more than any stated margin, and it's otherwise too close to tell if one is within that margin. Signs are counted likewise. A percentage is null where the mean size is within the margin. Agreement between methods doesn't show that they're right.", "quantities": [{"quantity": "log₁₀ K of exchange, with 12 outer waters", "methods_and_checks": ["Single points in def2-TZVPD and SMD water, with any CCSD(T) in a local approximation (DLPNO) and near its basis limit, on B3LYP-D4's structures and vibrations of the lowest forms that a learned potential proposed, at 25 °C. Any CCSD(T) has ωB97M-V's outer waters. All methods share their arrangements, which scatter by about 6 kJ/mol a solute, so small differences between members may be chance. We found too few measured constants of this sort to check it. As a rough guide, this is the check of our binding constants. Against 553 binding constants that were measured, or follow from measured constants, ωB97M-V's values with 12 outer waters were 2.5 powers of ten off on average (50% of their mean size), with a mean error of +1.8.", {"for": ["V", "Nb", "Ta"], "about": "The local approximation can err more for a metal's oxo ions than for other species. On seven such reactions it was within 0.04 eV of canonical CCSD(T) for four, and off by 1.0, 2.2 and 2.3 powers of ten for the rest, the last being for HMnO₄'s pKa with no outer waters, which it puts at −2.0 against the canonical −4.3 (about 50% off)."}], "members": [{"member": "V", "note": "[VOF(OH)₂] + HF + H₂O ⇌ [VOF₂(OH)(H₂O)₂]. Its record lists a doubt.", "ωB97M-V": 1.9, "PBE0-D3(BJ)": -3.5, "r²SCAN-D4": -0.7, "CCSD(T)": 2.5}, {"member": "Nb", "note": "[NbOF(OH)₂(H₂O)₂] + HF ⇌ [NbOF₂(OH)(H₂O)₂] + H₂O.", "ωB97M-V": 4.7, "PBE0-D3(BJ)": 2.9, "r²SCAN-D4": 2.8, "CCSD(T)": 4.6}, {"member": "Mo", "note": "[MoOF(OH)₂(H₂O)₂] + HF ⇌ [MoOF₂(OH)(H₂O)₂] + H₂O. Its record lists a doubt.", "ωB97M-V": 3.3, "PBE0-D3(BJ)": 2.4, "r²SCAN-D4": 2.0}, {"member": "Ta", "note": "[TaF(OH)₄(H₂O)] + HF ⇌ [TaF₂(OH)₃(H₂O)] + H₂O.", "ωB97M-V": 5.5, "PBE0-D3(BJ)": 4.2, "r²SCAN-D4": 3.7, "CCSD(T)": 5.2}, {"member": "W", "note": "[WOF(OH)₂(H₂O)₂] + HF ⇌ [WOF₂(OH)(H₂O)₂] + H₂O.", "ωB97M-V": 1.9, "PBE0-D3(BJ)": 0.3, "r²SCAN-D4": 0.1}], "agreement": {"margin": 0.5, "all methods": {"on_each_member's_sign": {"agree": 3, "disagree": 1, "too_close_to_tell": 1}, "on_each_pair's_order": {"agree": 8, "disagree": 0, "too_close_to_tell": 2}}, "PBE0-D3(BJ) against ωB97M-V": {"on_each_member's_sign": {"agree": 3, "disagree": 1, "too_close_to_tell": 1}, "on_each_pair's_order": {"agree": 8, "disagree": 0, "too_close_to_tell": 2}, "mean_difference": -2.2, "mean_absolute_difference_as_percent_of_the_mean_size": 63.6, "mean_absolute_difference_in_changes_between_members_as_percent_of_their_mean_size": 95.0}, "r²SCAN-D4 against ωB97M-V": {"on_each_member's_sign": {"agree": 3, "disagree": 1, "too_close_to_tell": 1}, "on_each_pair's_order": {"agree": 9, "disagree": 0, "too_close_to_tell": 1}, "mean_difference": -1.88, "mean_absolute_difference_as_percent_of_the_mean_size": 54.3, "mean_absolute_difference_in_changes_between_members_as_percent_of_their_mean_size": 27.0}, "CCSD(T) against ωB97M-V": {"on_each_member's_sign": {"agree": 3, "disagree": 0}, "on_each_pair's_order": {"agree": 3, "disagree": 0}, "mean_difference": 0.0667, "mean_absolute_difference_as_percent_of_the_mean_size": 8.3, "mean_absolute_difference_in_changes_between_members_as_percent_of_their_mean_size": 25.0}}}, {"quantity": "log₁₀ K of exchange, with no outer waters", "methods_and_checks": ["Single points in def2-TZVPD and SMD water, with any CCSD(T) in a local approximation (DLPNO) and near its basis limit, on B3LYP-D4's structures and vibrations of the lowest forms that a learned potential proposed, at 25 °C. Each species' form was chosen by ωB97M-V, allowing for outer waters, and so needn't be its lowest without them, or in another method. We found too few measured constants of this sort to check it. As a rough guide, this is the check of our binding constants. Against 553 binding constants that were measured, or follow from measured constants, ωB97M-V's values with no outer waters were 9.3 powers of ten off on average (185% of their mean size), with a mean error of +9.3.", {"for": ["V", "Nb", "Ta"], "about": "The local approximation can err more for a metal's oxo ions than for other species. On seven such reactions it was within 0.04 eV of canonical CCSD(T) for four, and off by 1.0, 2.2 and 2.3 powers of ten for the rest, the last being for HMnO₄'s pKa with no outer waters, which it puts at −2.0 against the canonical −4.3 (about 50% off)."}], "members": [{"member": "V", "note": "[VOF(OH)₂] + HF + H₂O ⇌ [VOF₂(OH)(H₂O)₂]. Its record lists a doubt.", "ωB97M-V": 2.0, "PBE0-D3(BJ)": 0.3, "r²SCAN-D4": 3.9, "LC-ωPBE-D3(BJ)": 0.8, "CCSD(T)": 2.7}, {"member": "Nb", "note": "[NbOF(OH)₂(H₂O)₂] + HF ⇌ [NbOF₂(OH)(H₂O)₂] + H₂O.", "ωB97M-V": 8.2, "PBE0-D3(BJ)": 7.9, "r²SCAN-D4": 8.6, "LC-ωPBE-D3(BJ)": 8.6, "CCSD(T)": 8.0}, {"member": "Mo", "note": "[MoOF(OH)₂(H₂O)₂] + HF ⇌ [MoOF₂(OH)(H₂O)₂] + H₂O. Its record lists a doubt.", "ωB97M-V": 5.7, "PBE0-D3(BJ)": 5.1, "r²SCAN-D4": 5.6, "LC-ωPBE-D3(BJ)": 6.1}, {"member": "Ta", "note": "[TaF(OH)₄(H₂O)] + HF ⇌ [TaF₂(OH)₃(H₂O)] + H₂O.", "ωB97M-V": 8.9, "PBE0-D3(BJ)": 8.5, "r²SCAN-D4": 9.0, "LC-ωPBE-D3(BJ)": 9.3, "CCSD(T)": 8.6}, {"member": "W", "note": "[WOF(OH)₂(H₂O)₂] + HF ⇌ [WOF₂(OH)(H₂O)₂] + H₂O.", "ωB97M-V": 5.7, "PBE0-D3(BJ)": 5.1, "r²SCAN-D4": 5.7, "LC-ωPBE-D3(BJ)": 6.0}], "agreement": {"margin": 0.5, "all methods": {"on_each_member's_sign": {"agree": 4, "disagree": 0, "too_close_to_tell": 1}, "on_each_pair's_order": {"agree": 8, "disagree": 0, "too_close_to_tell": 2}}, "PBE0-D3(BJ) against ωB97M-V": {"on_each_member's_sign": {"agree": 4, "disagree": 0, "too_close_to_tell": 1}, "on_each_pair's_order": {"agree": 9, "disagree": 0, "too_close_to_tell": 1}, "mean_difference": -0.72, "mean_absolute_difference_as_percent_of_the_mean_size": 11.8, "mean_absolute_difference_in_changes_between_members_as_percent_of_their_mean_size": 18.4}, "r²SCAN-D4 against ωB97M-V": {"on_each_member's_sign": {"agree": 5, "disagree": 0}, "on_each_pair's_order": {"agree": 8, "disagree": 0, "too_close_to_tell": 2}, "mean_difference": 0.46, "mean_absolute_difference_as_percent_of_the_mean_size": 8.2, "mean_absolute_difference_in_changes_between_members_as_percent_of_their_mean_size": 27.0}, "LC-ωPBE-D3(BJ) against ωB97M-V": {"on_each_member's_sign": {"agree": 5, "disagree": 0}, "on_each_pair's_order": {"agree": 9, "disagree": 0, "too_close_to_tell": 1}, "mean_difference": 0.06, "mean_absolute_difference_as_percent_of_the_mean_size": 8.9, "mean_absolute_difference_in_changes_between_members_as_percent_of_their_mean_size": 20.2}, "CCSD(T) against ωB97M-V": {"on_each_member's_sign": {"agree": 3, "disagree": 0}, "on_each_pair's_order": {"agree": 3, "disagree": 0}, "mean_difference": 0.0667, "mean_absolute_difference_as_percent_of_the_mean_size": 6.3, "mean_absolute_difference_in_changes_between_members_as_percent_of_their_mean_size": 14.5}}}, {"quantity": "the product's shortest bond from the centre to that ligand, in Å", "methods_and_checks": ["B3LYP-D4 in C-PCM water, with no outer waters. Each species' form was chosen by ωB97M-V, allowing for outer waters, and so needn't be its lowest without them, or in another method."], "members": [{"member": "V", "note": "In [VOF₂(OH)(H₂O)₂].", "B3LYP-D4": 1.813}, {"member": "Nb", "note": "In [NbOF₂(OH)(H₂O)₂].", "B3LYP-D4": 1.941}, {"member": "Mo", "note": "In [MoOF₂(OH)(H₂O)₂].", "B3LYP-D4": 1.927}, {"member": "Ta", "note": "In [TaF₂(OH)₃(H₂O)].", "B3LYP-D4": 1.953}, {"member": "W", "note": "In [WOF₂(OH)(H₂O)₂].", "B3LYP-D4": 1.943}]}]}